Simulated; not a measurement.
{"formula": "Sc14ZrNb", "space_group": "Amm2", "property": "magnetic ground state among collinear orders", "method": {"name": "r²SCAN", "program": "dft", "known_error": "On metals with no moment on V to Ni or in an f shell in our tests, it told rightly whether a magnet has a net moment or is an antiferromagnet in 4 of 7, gave moments to 7 of 18 that have no magnetic order, and made weak magnets' moments several times too large. Its competing phases and elements may have used any of our builds. Put on one zero, their energies agreed within 0.13 meV per atom in nine of ten, but about one magnetic run in fifty ended in another state."}, "notes": ["The moments are spins alone, and a site's is that within a sphere whose radius is about 0.4 of its atom's shortest bond.", "A label such as Sc1 counts that element's sites, in the structure's order.", "r²SCAN can give a metal moments that are too large, or that the real one lacks, and can choose the wrong order."], "caution": "Some of these results are doubtful; see the notes after them.", "structure": {"cell": {"a": 9.92, "b": 7.819, "c": 9.976}, "sites": [["Sc", "2a", 0, 0, 0], ["Sc", "2a", 0, 0, 0.4489], ["Sc", "4c", 0.228, 0, 0.2234], ["Sc", "4c", 0.2773, 0, 0.6646], ["Sc", "4d", 0, 0.2051, 0.7234], ["Sc", "4e", 0.5, 0.2072, 0.1682], ["Sc", "8f", 0.2678, 0.21, 0.9365], ["Zr", "2b", 0.5, 0, 0.4452], ["Nb", "2b", 0.5, 0, 0.872]], "relaxed_in": "r²SCAN", "starting_structure": "a calculated one from the Alexandria database"}, "values": {"magnetic_order": "antiferromagnetic", "kind_of_order_is_decided_in_this_method": true, "net_moment_μB_per_formula_unit": 0.0, "site_moments_μB": {"Sc1": [0.49, -0.49], "Sc2": [0.62, -0.62], "Sc3": [0.38, -0.38], "Sc4": [0.08, -0.08], "Sc5": [0.04, -0.04], "Sc6": [0.13, -0.13], "Sc7": [0.07, -0.07], "Zr": [0.43, -0.43], "Nb": [0.48, -0.48]}, "list_of_orders": [{"order": "the ground state's order (spins opposed in none of the Sc1–Sc3 pairs at 3.19 Å and all of the Sc3–Zr pairs at 3.49 Å)", "energy_meV_per_magnetic_atom": -9.1}, {"order": "parallel spins (0.2 μB on Zr and no moment on Nb)", "energy_meV_per_magnetic_atom": -0.1}, {"order": "parallel spins (0.2 μB on Nb)", "energy_meV_per_magnetic_atom": 0}]}, "ground_state": {"method": "r²SCAN", "program": "dft", "energy_above_hull_meV_per_atom": 79}, "notes_on_the_results": {"notes": ["By their coarse meshes of k-points, the list's energies can be several meV off.", "Spins are parallel out to 3.19 Å, and opposed in all of the Sc3–Zr pairs at 3.49 Å and in all of the Sc1–Sc2 pairs at 3.94 Å.", "This is the lowest state found from 61 collinear starts. The list's distances and energies, per magnetic atom, are from rougher runs with fewer k-points, on the structure relaxed from parallel spins. With the two compared states relaxed and with the full k-points, this state lies 10.5 meV per magnetic atom below the state that is the list's zero. The list leaves out further states, from +2.2 up. The atoms that count as magnetic here are 2/7 of the Sc, all of the Zr and all of the Nb."]}}